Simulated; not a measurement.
{"formula": "Ti3Rh2Ga3", "space_group": "P-62m", "property": "plasma frequency and Fermi velocity", "method": {"name": "r²SCAN", "program": "The DFT code and BoltzTraP2 26.3.1", "known_error": "In our tests on 28 metals, its plasma frequencies missed the measured ones by 13% in the median and were mostly too high, most of all in the magnets Fe and FeSn, at 1.7 and 2.6 times the measured."}, "notes": ["BoltzTraP2 interpolated the bands from 168 irreducible k-points. The sums over the Fermi surface are at 300 K, without spin–orbit coupling. The plasma frequency is Drude's, unscreened. All electrons are taken to have one mean free path λ, which isn't calculated. Correlations that make electrons heavier are left out."], "structure": {"cell": {"a": 6.923, "c": 2.993}, "sites": [["Ti", "3f", 0.4063, 0, 0], ["Rh", "2d", "1/3", "2/3", 0.5], ["Ga", "3g", 0.7673, 0, 0.5]], "relaxed_in": "r²SCAN", "starting_structure": "a calculated one from the Alexandria database"}, "values": {"plasma_frequency_eV": 2.55, "rms_fermi_velocity_1e5_m_per_s": 3.01, "resistivity_times_mean_free_path_1e-16_ohm_m2": 25.1, "lowest_plasma_frequency_eV": 1.99, "highest_plasma_frequency_eV": 3.4, "resistivity_times_mean_free_path_along_best_axis_1e-16_ohm_m2": 15.3, "resistivity_times_mean_free_path_along_worst_axis_1e-16_ohm_m2": 36.9}, "ground_state": {"method": "r²SCAN", "program": "dft", "energy_above_hull_meV_per_atom": 73, "magnetic_order": "none"}, "notes_on_the_results": {"notes": ["The plasma frequency is 1.99 eV in the ab plane and 3.40 along c, with a root mean square of 2.55. On their own k-mesh, these sums have 0.43 states per eV and atom at the Fermi level.", "The resistivity times λ is 36.9 × 10⁻¹⁶ Ω m² in the ab plane and 15.3 along c, with a harmonic mean of 25.1."]}, "run_times": {"this_property": ["r²SCAN single point with band energies, 2 runs (8 atoms, 468 k-points): 19 s (bands at 72 k-points) and 26 s (bands at 168 k-points) on 4 vCPUs (AMD EPYC).", "r²SCAN single point with band energies (8 atoms, 468 k-points, bands at 320 k-points): 16 s on 16 vCPUs (AMD EPYC).", "BoltzTraP2, band interpolation and Boltzmann transport, 2 runs (8 atoms, 5 bands): 5 s (72 irreducible k-points) and 5 s (168 irreducible k-points) on 4 vCPUs (AMD EPYC).", "Together these used 7.9 vCPU-minutes."]}}